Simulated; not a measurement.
{"formula": "La2Au3InAl4", "space_group": "P-4m2", "property": "electric field gradients and quadrupole couplings", "method": {"name": "r²SCAN", "program": "dft", "known_error": "These runs use's own PAW data, which differ from the ground state's."}, "notes": ["The gradients are for atoms at rest. Vzz is the tensor's principal value of largest size. A coupling is the size of eQVzz/h, for the isotope's tabulated quadrupole moment Q (Stone, IAEA, INDC(NDS)-0833, 2021). A site's number counts its element's sites in the structure's order.", "Spin–orbit coupling is left out, which can move the gradients at and beside Au and In. In our tests it moved some heavy elements' by next to nothing, and Bi's in Bi₂Se₃ by over half.", "At La, In, Al1, Al2 and Al3, a coarser mesh of k-points may change the gradient by up to a quarter, or by 0.04 × 10²¹ V/m² where it is small."], "structure": {"cell": {"a": 4.444, "c": 10.8}, "sites": [["La", "2g", 0, 0.5, 0.2552], ["Au", "1a", 0, 0, 0], ["Au", "2g", 0, 0.5, 0.6236], ["In", "1b", 0.5, 0.5, 0], ["Al", "1c", 0.5, 0.5, 0.5], ["Al", "1d", 0, 0, 0.5], ["Al", "2g", 0, 0.5, 0.855]], "relaxed_in": "r²SCAN", "starting_structure": "a calculated one from the Alexandria database"}, "values": {"sites": {"La": {"Vzz_1e21_V_per_m2": 7.11, "asymmetry": 0.35, "isotope": "139La", "quadrupole_coupling_size_MHz": 35.4, "highest_NQR_line_MHz": 7.5}, "Au1": {"Vzz_1e21_V_per_m2": -19.6, "asymmetry": 0.0, "Vzz_axis": "along c", "isotope": "197Au", "quadrupole_coupling_size_MHz": 259, "highest_NQR_line_MHz": 130}, "Au2": {"Vzz_1e21_V_per_m2": 4.65, "asymmetry": 0.1, "Vzz_axis": "along c (towards a neighbouring Al)", "isotope": "197Au", "quadrupole_coupling_size_MHz": 61.4, "highest_NQR_line_MHz": 30.8}, "In": {"Vzz_1e21_V_per_m2": -14.5, "asymmetry": 0.0, "isotope": "115In", "quadrupole_coupling_size_MHz": 271, "highest_NQR_line_MHz": 45.1}, "Al1": {"Vzz_1e21_V_per_m2": -0.81, "asymmetry": 0.0, "isotope": "27Al", "quadrupole_coupling_size_MHz": 2.87, "highest_NQR_line_MHz": 0.861}, "Al2": {"Vzz_1e21_V_per_m2": -0.7, "asymmetry": 0.0, "isotope": "27Al", "quadrupole_coupling_size_MHz": 2.48, "highest_NQR_line_MHz": 0.745}, "Al3": {"Vzz_1e21_V_per_m2": -0.39, "asymmetry": 0.5, "isotope": "27Al", "quadrupole_coupling_size_MHz": 1.37, "highest_NQR_line_MHz": 0.393}}}, "ground_state": {"method": "r²SCAN", "program": "dft", "energy_above_hull_meV_per_atom": 0, "magnetic_order": "none"}, "notes_on_the_results": {"notes": ["By Löwdin's projections in the DFT code, Au1's d orbitals hold 9.58 electrons, and dxy + dx²−y² − (dxz + dyz)/2 − dz² is +0.02, with z along the axis of Vzz; Au2's d orbitals hold 9.52 electrons, and dxy + dx²−y² − (dxz + dyz)/2 − dz² is 0.00, with z along the axis of Vzz. These counts move charge from anions to cations, so they compare only between sites with like neighbours, and to about 0.03 electron. A positive imbalance makes Vzz more positive, but uneven p orbitals, which aren't counted, often outweigh it.", "The gradient at Au1 and Au2 is less sure than the known error says. Those of linear gold(I) were 11 to 38% too small, and those of square-planar gold(III) up to 1.9 mm/s off, most of all where the measured one is near zero."]}, "run_times": {"this_property": ["r²SCAN single point with electric field gradients (10 atoms, 1,960 k-points): 2.7 min on 4 vCPUs (Intel Xeon).", "r²SCAN single point with electric field gradients on a coarser k-mesh as a check (10 atoms, 864 k-points): 1.9 min on 4 vCPUs (Intel Xeon).", "r²SCAN single point (10 atoms, 384 k-points): 25 s on 4 vCPUs (AMD EPYC).", "Together these used 20 vCPU-minutes."]}}